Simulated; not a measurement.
{"series": "HCOO* → CO2* + H* on Ir(111)", "what_changes": "the layer that covers the face", "about": "These values are gathered from the members' own records, and the series may have further members that aren't given here. A pair of members is compared in the methods that have both. The methods disagree on it if two put it in opposite orders, each by more than any stated margin, and it's otherwise too close to tell if one is within that margin. Signs are counted likewise. A percentage is null where the mean size is within the margin. Agreement between methods doesn't show that they're right.", "quantities": [{"quantity": "the top above the reactants, in eV", "methods_and_checks": ["Plane-wave PAW DFT. rev-vdW-DF2 made the structures and vibrations, from starts that learned potentials proposed, and r²SCAN+rVV10, optB88-vdW and RPBE are single points on those structures. optB88-vdW is close kin to rev-vdW-DF2, so their agreement shows little. RPBE has no dispersion, so it binds large fragments too weakly, to the slab and to each other. A star marks what is adsorbed. Energies are electronic, with no zero-point energy unless they say so. PET-MAD ran with D3 dispersion. A covered cell keeps its whole layer, and no barrier to getting through that is counted. Against 15 barriers of small molecules on Ru, Rh, Ir and NiAl, derived from measurements (three are those of functionals that match molecular beams, one of them RPBE), the mean absolute error was 0.41 eV (46% of the mean size) in rev-vdW-DF2, 0.50 (55%) in r²SCAN+rVV10, 0.35 (39%) in optB88-vdW and 0.16 (18%) in RPBE. On average rev-vdW-DF2 put the 7 from the gas 0.56 eV (77%) too low, the 5 splittings on the surface 0.29 eV (31%) too low and the 3 recombinations 0.28 eV (22%) too high. In rev-vdW-DF2, 29 differences between them of over 0.2 eV (0.87 on average) were 58% off, and 86% had the right sign. So rev-vdW-DF2 missed our pass mark (0.2 eV and 25%, with differences under 50% off and 85% right in sign). RPBE met it. Trends between faces are barely tested. No measured case had a halogen, a precursor or a large ligand, or was on Mo or a silicide. That check is of clean faces. Among spectators only two values were checked, water's binding among O on Ru and CO's barrier to burning among O on Rh (with 0.44 of a layer, against the measured 0.5), and the mean absolute error was 0.18 eV (20% of the mean size) in rev-vdW-DF2, 0.33 (37%) in r²SCAN+rVV10, 0.18 (21%) in optB88-vdW and 0.27 (30%) in RPBE. These are too few for a pass."], "members": [{"member": "none", "rev-vdW-DF2": 1.14, "r²SCAN+rVV10": 1.06, "optB88-vdW": 1.25, "RPBE": 1.23}, {"member": "F*, 14 in the cell, or 13.6 a nm²", "note": "The saddle's mode hardly changes the reacting C–H distance, so it's mainly another motion, such as a turn, a slide or an approach to the slab. Its own record lists doubts.", "rev-vdW-DF2": 2.04, "r²SCAN+rVV10": 2.33, "optB88-vdW": 2.0, "RPBE": 1.62}], "agreement": {"margin": 0.05, "all methods but RPBE": {"on_each_member's_sign": {"agree": 2, "disagree": 0}, "on_each_pair's_order": {"agree": 1, "disagree": 0}}, "all methods": {"on_each_member's_sign": {"agree": 2, "disagree": 0}, "on_each_pair's_order": {"agree": 1, "disagree": 0}}, "r²SCAN+rVV10 against rev-vdW-DF2": {"on_each_member's_sign": {"agree": 2, "disagree": 0}, "on_each_pair's_order": {"agree": 1, "disagree": 0}, "mean_difference": 0.105, "mean_absolute_difference_as_percent_of_the_mean_size": 11.6, "mean_absolute_difference_in_changes_between_members_as_percent_of_their_mean_size": 41.1}, "optB88-vdW against rev-vdW-DF2": {"on_each_member's_sign": {"agree": 2, "disagree": 0}, "on_each_pair's_order": {"agree": 1, "disagree": 0}, "mean_difference": 0.035, "mean_absolute_difference_as_percent_of_the_mean_size": 4.7, "mean_absolute_difference_in_changes_between_members_as_percent_of_their_mean_size": 16.7}, "RPBE against rev-vdW-DF2": {"on_each_member's_sign": {"agree": 2, "disagree": 0}, "on_each_pair's_order": {"agree": 1, "disagree": 0}, "mean_difference": -0.165, "mean_absolute_difference_as_percent_of_the_mean_size": 16.0, "mean_absolute_difference_in_changes_between_members_as_percent_of_their_mean_size": 56.7}}}]}